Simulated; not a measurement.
{"formula": "Rb2TbYO4", "space_group": "P-3m1", "property": "point defect", "of": {"defect": "Y on Tb's site"}, "method": {"name": "HSE06 supercell at one k-point, with the atoms held where r²SCAN left them after a search in PBEsol, and corrected for its size", "program": "VASP 6.6.1, with our DFT code for the band gap and the permittivities, and pydefect 0.10.1 for the correction"}, "notes": ["Charges from +2 to −2 were calculated, in a supercell of 72 atoms whose images lie 10.5 Å apart. There, at one mean-value k-point, away from Γ, VASP relaxed 15 defect structures with PBEsol, and then, with r²SCAN, the best at each charge that the defect held. A relaxation stops, often at its first step in the second functional, once it is predicted to gain under 4 meV more in the first or 8 meV in the second, and that gain is counted. One that runs out of steps may have up to 50 meV left. The size correction (after Kumagai and Oba) uses a static permittivity of 9.9 to 15.9 by axis.", "An electron that might trap itself beside it wasn't sought.", "The remaining notes are on the crystal's structure and ground state.", "Tb is calculated as trivalent, with its 4f electrons held in the core, so their moment and levels are left out. Its PAW file is pslibrary's, regenerated with an added f projector that was set by agreement with VASP.", "Tb's filled 4f level can really lie above the anions' bands, and narrow the gap greatly.", "The gap in r²SCAN is usually too narrow, unless a real 4f level lies inside it."], "caution": "Some of these results are doubtful; see the notes after them.", "structure": {"cell": {"a": 3.489, "c": 13.017}, "sites": [["Rb", "2d", "1/3", "2/3", 0.2505], ["Tb", "1a", 0, 0, 0], ["Y", "1b", 0, 0, 0.5], ["O", "2d", "1/3", "2/3", 0.5877], ["O", "2d", "1/3", "2/3", 0.9112]], "relaxed_in": "r²SCAN", "starting_structure": "a calculated one from the Open Quantum Materials Database"}, "values": {"stable_charges": null, "transition_levels": null}, "ground_state": {"method": "r²SCAN", "program": "our DFT code", "energy_above_hull_meV_per_atom": 0, "magnetic_order_without_4f_moments": "none"}, "notes_on_the_results": {"notes": ["VASP then ran HSE06 on two of the defect's structures and on the perfect cell, with the atoms held. Those are the states that were stable in r²SCAN or might become so, and the hybrid hasn't tested any other charge. The valence-band top is the perfect cell's highest level, moved by r²SCAN's step from its k-point to the true top, and the gap of 5.3 eV is HSE06's by our DFT code. The 4f electrons of Tb are held in the core, so any band edge, level or trapping that they would bring is left out.", "Its levels in HSE06 aren't settled, since the study in r²SCAN, with self-interaction taken out, traps a hole on it, and the hybrid binds it less than that study does, and by under 0.6 eV if at all, on a structure from that study.", "Counting from the valence-band top, the study from r²SCAN's energies, in the same gap, has (+1/0) at 0.50 eV. That study's energy at a charge of +1 isn't plain r²SCAN's, whose self-interaction tends to spread a carrier. The trapped hole's energy is taken from its orbital, as calculated in the same structure without that carrier. Not all of that study's levels are settled.", "These further numbers aren't settled. By HSE06's own states, at +1 and 0, (+1/0) lies 0.14 eV above the valence-band top."], "on_the_method": {"known_error": "This sort of defect wasn't checked systematically, but donors' levels deeper than 0.1 eV were 0.3 eV from measured ones on average, and anion vacancies' 0.5 eV."}}, "run_times": {"this_property": ["Our DFT code, r²SCAN single point (8 atoms, 98 k-points): 7 s on 4 vCPUs (Intel Xeon).", "Our DFT code, HSE06 single point with band energies (8 atoms, 54 k-points, bands at 2 k-points): 17 s on 16 vCPUs (AMD EPYC).", "Our DFT code, r²SCAN single point with band energies (8 atoms, 225 k-points, bands at 4 k-points): 11 s on 4 vCPUs (Intel Xeon).", "Our DFT code, r²SCAN DFPT Γ-point phonons, permittivity and Born charges with their ground state (8 atoms, 98 k-points, 128-point k-mesh for the field's response in a reduced basis, 576-point k-mesh for the sum of the electric susceptibility): 57 s on 16 vCPUs (AMD EPYC).", "pydefect, finite-size charge corrections, 18 runs: 2 to 7 s each on 4 vCPUs (AMD EPYC), summing to 47 s.", "Its runs, timed or not, include those on the perfect crystal, and the semilocal search for the defect's structures."]}}